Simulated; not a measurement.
{"material": "amorphous SiO₂/largely crystalline HfO₂ with an oxide layer of 75% La and 25% Tc", "family": "dipole layers between amorphous silica and largely crystalline hafnia", "design": {"dopant": "La", "codopant": "Tc", "share": 25}, "added_cations_1e14_per_cm2": {"La": 5.44, "Tc": 1.81}, "method": "Learned potentials made this structure. NEP89 quenched the two films, and PET-MAD relaxed them, and then, with every mass set to 25 u, melted the middle of the stack at 5000 K, held it at 3200 K for 4.5 ps, cooled it to 1400 K in 9 ps and then to 100 K, and relaxed it. r²SCAN at 500 eV (PAW, Γ point, dipole correction) then relaxed it for up to 12 steps, towards 0.12 eV/Å. Atoms tagged 0 stayed where the potentials put them, and those tagged 2 moved as one body. The undoped stacks' and crystalline oxides' values were calculated beforehand in the DFT code, with the same PAW files. A threshold shift is the vacuum step of a blank, which is the same stack with a layer of HfO₂, less this stack's. In trials with Tc alone, no chain of bonds joined the silica to the hafnia in 8 of 11 cells. The shift of such a cell is that of two separate faces with the oxide between them, and not of a bonded gate stack.", "check_against_measurements": "This method missed its check: for six elements, differences between mean shifts were 0.32 V off, where 0.25 was allowed and predicting no change gives 0.44. That supports a large change's direction, and not its size. The other quantities are unchecked. No measured shift was compared for Tc.", "limits": "There is no silicon channel, gate metal or fixed charge, and the layer was put at the interface by hand. The potentials have no explicit long-range electrostatics. PET-MAD's energies favour large dipoles more than r²SCAN's do, so it probably exaggerates differences between layers. The slab's free faces can set its gap. The melt's height is fixed by an assumed volume for each oxide, which the added thickness mostly repeats.", "note": "This is one small glass. Its step scatters from glass to glass by 0.6 to 1.2 V, depending on the layer, so only the mean of many is a prediction. A state's shares are as the DFT code divides it among the atoms, and another division would give other shares.", "zero_of_the_shifts": "The blank only adds HfO₂ to HfO₂, which should shift nothing, yet its vacuum step lies 0.26 ± 0.05 V from that of the stack with no layer, for an unknown cause. So the zero of these shifts is unsure by about that much, and those from the blank were mostly more negative than the measured ones.", "threshold_shift_of_all_cells_V": {"mean": -0.511, "standard_error": 0.071, "cells": 113, "mean_from_the_stack_with_no_layer": -0.247}, "r2SCAN": {"vacuum_step_hafnia_less_silica_eV": -1.511, "slab_gap_eV": 1.204, "highest_filled_state_shares": {"O": 0.91, "Si": 0.0, "Hf": 0.01, "La": 0.07, "Tc": 0.01}, "lowest_empty_state_shares": {"O": 0.49, "Si": 0.01, "Hf": 0.0, "La": 0.01, "Tc": 0.49}, "threshold_shift_V": -0.346, "largest_force_left_eV_per_angstrom": 0.113, "dopants": {"La": {"effective_coordination_number": 4.73, "oxygen_bond_angstrom": 2.382, "share_of_its_oxygens_on_Si": 0.28, "share_of_its_oxygens_on_Hf": 0.52}, "Tc": {"effective_coordination_number": 4.16, "oxygen_bond_angstrom": 1.738, "share_of_its_oxygens_on_Si": 0.33, "share_of_its_oxygens_on_Hf": 0.11}}, "Si_O_Si_bridges": 43, "oxygens_on_one_Si": 10, "O_O_bonds": 0}, "structure_from_the_learned_potentials": {"cell_angstrom": [10.5, 10.5, 30.0], "elements": "O O Si O Si O O O O O Si Si O O O O O O O Si O O Si O O O O O Si O O O O Si O Si O Si O O Si O O O Si O O O Si O Si Si Si Si Si O O O O O O O O O Si Si Si Si O Si O Si Hf O O O Hf Hf O O O O O O Hf Hf O O O O O O O O O O O O O O O Hf Hf O O Hf Hf O O Hf Hf O O O Hf O O Hf Hf Hf O Hf O O O O O Hf O O Hf Hf O Hf O O O O Hf Hf O O Hf Hf O O La O Tc O O O La O O La La La O Tc O O O La O O O O", "tags": "000100110111100000111011001101010000010101100100101111111100111110000000112212212121222121111221222222112111122221221122112121122211211112121112111111111111111111111111", "positions_angstrom": [[3.497, 2.172, 6.146], [4.709, 10.22, 8.472], [0.591, 2.062, 8.507], [7.4, 2.57, 9.052], [2.102, 1.363, 6.156], [1.678, 7.81, 5.048], [0.818, 2.117, 10.099], [4.191, 1.496, 12.659], [9.574, 1.588, 8.164], [8.636, 0.665, 10.427], [6.943, 3.984, 9.603], [0.052, 3.687, 13.852], [5.66, 3.911, 10.6], [1.025, 2.388, 5.49], [9.637, 4.157, 6.238], [4.038, 8.484, 5.7], [7.383, 0.137, 8.115], [5.687, 0.768, 6.306], [4.623, 8.031, 10.796], [4.222, 4.47, 11.074], [10.258, 5.958, 10.138], [10.448, 8.305, 8.781], [4.597, 1.0, 9.454], [8.17, 4.51, 10.559], [1.365, 6.654, 7.428], [8.922, 6.267, 7.859], [8.302, 7.662, 10.127], [2.311, 7.807, 9.704], [2.509, 8.99, 5.806], [8.786, 8.928, 12.586], [2.26, 10.498, 5.28], [5.658, 0.882, 10.675], [4.19, 7.248, 8.076], [8.236, 1.189, 8.983], [9.948, 6.637, 5.513], [6.011, 10.142, 7.447], [7.526, 5.428, 5.819], [3.811, 7.209, 9.657], [5.747, 3.474, 6.22], [3.516, 5.498, 15.15], [4.978, 2.168, 6.76], [10.325, 4.209, 12.281], [2.582, 0.698, 14.93], [4.911, 2.234, 8.403], [9.001, 5.64, 6.367], [0.673, 0.148, 16.841], [5.216, 6.1, 6.18], [1.629, 1.094, 7.704], [2.215, 2.02, 10.923], [0.963, 3.523, 7.867], [5.232, 8.148, 12.289], [9.476, 7.048, 9.168], [4.608, 5.732, 13.99], [5.611, 0.752, 12.31], [9.448, 5.169, 11.313], [3.829, 5.672, 10.09], [4.302, 4.938, 12.613], [3.008, 3.422, 10.96], [6.573, 4.87, 8.273], [2.074, 9.091, 7.358], [6.682, 7.45, 12.24], [5.311, 9.685, 12.74], [1.718, 1.561, 12.39], [3.126, 0.978, 10.096], [8.21, 7.726, 11.754], [6.244, 4.941, 6.666], [4.938, 7.596, 6.708], [1.471, 7.997, 8.354], [6.199, 8.6, 6.98], [1.042, 6.544, 5.829], [1.518, 5.007, 5.545], [0.704, 3.779, 6.265], [1.087, 6.233, 19.418], [4.491, 0.015, 21.282], [6.314, 6.585, 23.137], [9.814, 4.062, 22.947], [6.34, 4.304, 20.809], [8.064, 5.469, 23.429], [8.06, 9.348, 24.883], [6.198, 5.648, 19.314], [6.314, 4.06, 22.945], [4.523, 5.415, 21.322], [2.814, 6.584, 23.139], [8.14, 0.159, 21.329], [4.563, 5.47, 23.429], [1.062, 0.222, 23.415], [8.067, 6.91, 24.949], [7.808, 3.01, 20.306], [9.813, 1.341, 23.129], [9.649, 2.398, 17.672], [9.718, 0.031, 19.049], [6.594, 0.324, 19.26], [0.289, 9.728, 14.255], [4.561, 9.349, 24.887], [4.564, 6.909, 24.952], [2.349, 2.337, 19.806], [6.311, 9.312, 22.934], [4.562, 4.096, 24.898], [9.814, 6.587, 23.127], [4.561, 1.654, 24.944], [9.814, 9.315, 22.932], [6.314, 8.059, 24.52], [8.253, 1.526, 19.024], [4.873, 2.963, 20.484], [2.814, 9.31, 22.933], [0.925, 1.515, 18.631], [9.644, 3.983, 20.836], [4.786, 10.458, 16.736], [1.035, 10.158, 21.268], [1.062, 5.47, 23.428], [9.814, 8.057, 24.514], [1.064, 4.096, 24.9], [1.063, 1.653, 24.946], [9.846, 4.989, 19.059], [2.814, 8.058, 24.52], [2.812, 1.336, 23.128], [10.265, 2.265, 20.151], [2.832, 9.513, 20.596], [9.813, 2.803, 24.527], [6.313, 2.802, 24.526], [2.462, 10.475, 18.923], [10.223, 4.231, 17.053], [8.062, 4.095, 24.902], [4.968, 8.47, 19.753], [2.812, 4.06, 22.944], [7.846, 8.296, 20.335], [6.108, 5.421, 14.546], [4.562, 0.22, 23.413], [1.058, 6.908, 24.949], [6.313, 1.337, 23.131], [9.668, 9.379, 20.677], [3.075, 3.776, 20.831], [8.063, 1.653, 24.948], [4.385, 6.602, 19.522], [1.029, 5.023, 21.162], [4.555, 3.558, 17.237], [10.301, 7.712, 19.65], [1.062, 9.348, 24.886], [3.049, 4.809, 17.006], [8.063, 0.223, 23.414], [8.306, 5.014, 16.719], [7.062, 7.66, 16.542], [6.367, 9.598, 20.759], [2.813, 2.802, 24.523], [9.937, 8.124, 16.334], [2.922, 5.024, 19.24], [6.451, 3.286, 15.869], [6.963, 2.187, 17.625], [0.66, 9.253, 15.845], [1.582, 3.169, 17.314], [10.25, 4.822, 14.983], [1.673, 3.366, 14.139], [4.832, 8.445, 16.218], [8.909, 6.33, 12.349], [1.134, 5.781, 17.427], [9.177, 0.725, 12.548], [4.604, 1.395, 18.44], [8.198, 6.543, 14.945], [4.027, 6.606, 17.578], [2.91, 1.99, 13.939], [4.201, 2.86, 14.709], [2.541, 7.532, 20.141], [4.511, 7.363, 13.55], [8.09, 6.848, 18.54], [8.107, 5.304, 21.352], [9.633, 2.417, 14.1], [2.176, 8.475, 15.903], [6.898, 1.289, 13.065]]}, "structure_after_r2SCAN": {"cell_angstrom": [10.5, 10.5, 30.0], "elements": "O O Si O Si O O O O O Si Si O O O O O O O Si O O Si O O O O O Si O O O O Si O Si O Si O O Si O O O Si O O O Si O Si Si Si Si Si O O O O O O O O O Si Si Si Si O Si O Si Hf O O O Hf Hf O O O O O O Hf Hf O O O O O O O O O O O O O O O Hf Hf O O Hf Hf O O Hf Hf O O O Hf O O Hf Hf Hf O Hf O O O O O Hf O O Hf Hf O Hf O O O O Hf Hf O O Hf Hf O O La O Tc O O O La O O La La La O Tc O O O La O O O O", "tags": "000100110111100000111011001101010000010101100100101111111100111110000000112212212121222121111221222222112111122221221122112121122211211112121112111111111111111111111111", "positions_angstrom": [[3.497, 2.172, 6.146], [4.709, 10.22, 8.472], [0.591, 2.062, 8.507], [7.396, 2.56, 9.054], [2.102, 1.363, 6.156], [1.678, 7.81, 5.048], [0.821, 2.148, 10.094], [4.186, 1.417, 12.73], [9.574, 1.588, 8.164], [8.635, 0.62, 10.411], [6.937, 3.976, 9.59], [0.011, 3.762, 13.755], [5.657, 3.902, 10.585], [1.025, 2.388, 5.49], [9.637, 4.157, 6.238], [4.038, 8.484, 5.7], [7.383, 0.137, 8.115], [5.687, 0.768, 6.306], [4.617, 8.2, 10.685], [4.245, 4.51, 11.063], [10.256, 5.983, 10.104], [10.448, 8.305, 8.781], [4.591, 1.005, 9.444], [8.164, 4.521, 10.516], [1.365, 6.654, 7.428], [8.922, 6.267, 7.859], [8.291, 7.707, 10.091], [2.293, 7.804, 9.709], [2.509, 8.99, 5.806], [8.619, 8.871, 12.676], [2.26, 10.498, 5.28], [5.648, 0.912, 10.666], [4.19, 7.248, 8.076], [8.236, 1.189, 8.983], [9.948, 6.637, 5.513], [6.011, 10.142, 7.447], [7.526, 5.428, 5.819], [3.808, 7.261, 9.644], [5.747, 3.474, 6.22], [3.3, 5.671, 14.925], [4.978, 2.168, 6.76], [10.344, 4.227, 12.176], [2.55, 0.973, 14.987], [4.911, 2.234, 8.403], [9.001, 5.64, 6.367], [0.479, 0.501, 16.618], [5.216, 6.1, 6.18], [1.629, 1.094, 7.704], [2.218, 2.057, 10.902], [0.963, 3.523, 7.867], [5.214, 8.219, 12.179], [9.467, 7.066, 9.15], [4.496, 5.92, 13.897], [5.635, 0.795, 12.295], [9.437, 5.186, 11.256], [3.874, 5.742, 10.119], [4.353, 4.977, 12.591], [3.03, 3.451, 10.978], [6.573, 4.87, 8.273], [2.074, 9.091, 7.358], [6.594, 7.387, 12.11], [5.452, 9.711, 12.719], [1.756, 1.598, 12.381], [3.123, 1.0, 10.094], [8.14, 7.714, 11.707], [6.244, 4.941, 6.666], [4.938, 7.596, 6.708], [1.471, 7.997, 8.354], [6.199, 8.6, 6.98], [1.042, 6.544, 5.829], [1.518, 5.007, 5.545], [0.704, 3.779, 6.265], [0.975, 6.678, 19.19], [4.383, 0.476, 21.004], [6.203, 7.088, 22.884], [9.703, 4.565, 22.694], [6.23, 4.761, 20.565], [7.952, 5.972, 23.176], [7.948, 9.851, 24.63], [6.087, 6.074, 19.049], [6.202, 4.563, 22.692], [4.422, 5.901, 21.072], [2.702, 7.087, 22.885], [8.037, 0.646, 21.055], [4.452, 5.973, 23.176], [0.951, 0.725, 23.162], [7.955, 7.412, 24.696], [7.711, 3.422, 20.295], [9.701, 1.844, 22.876], [9.487, 2.783, 17.505], [9.636, 0.451, 18.852], [6.53, 0.677, 18.99], [0.363, 9.929, 14.051], [4.45, 9.852, 24.634], [4.452, 7.412, 24.699], [2.195, 2.773, 19.651], [6.199, 9.816, 22.68], [4.45, 4.598, 24.645], [9.702, 7.09, 22.874], [4.45, 2.157, 24.69], [9.702, 9.818, 22.678], [6.203, 8.562, 24.266], [8.151, 1.954, 18.974], [4.747, 3.433, 20.272], [2.702, 9.813, 22.68], [0.795, 1.914, 18.458], [9.521, 4.448, 20.627], [4.853, 10.946, 16.503], [0.935, 10.628, 21.015], [0.951, 5.973, 23.175], [9.702, 8.56, 24.261], [0.953, 4.599, 24.647], [0.951, 2.156, 24.692], [9.726, 5.43, 18.855], [2.702, 8.562, 24.267], [2.701, 1.839, 22.874], [10.122, 2.711, 19.952], [2.722, 9.949, 20.356], [9.702, 3.306, 24.274], [6.201, 3.305, 24.272], [2.358, 10.908, 18.68], [10.111, 4.594, 16.899], [7.95, 4.598, 24.648], [4.871, 8.899, 19.491], [2.7, 4.563, 22.691], [7.75, 8.727, 20.174], [5.968, 5.73, 14.552], [4.45, 0.723, 23.16], [0.947, 7.411, 24.696], [6.201, 1.84, 22.878], [9.569, 9.803, 20.465], [2.953, 4.231, 20.611], [7.951, 2.156, 24.694], [4.275, 7.035, 19.245], [0.922, 5.506, 20.937], [4.389, 3.91, 17.044], [10.191, 8.15, 19.427], [0.95, 9.851, 24.632], [2.909, 5.185, 16.83], [7.951, 0.726, 23.161], [8.228, 5.432, 16.531], [6.984, 8.096, 16.332], [6.255, 10.014, 20.515], [2.702, 3.305, 24.27], [9.852, 8.443, 16.149], [2.806, 5.462, 19.015], [6.429, 3.696, 15.867], [6.79, 2.839, 17.771], [0.602, 9.562, 15.701], [1.446, 3.546, 17.15], [10.168, 4.933, 14.817], [1.654, 3.478, 14.029], [4.796, 8.928, 16.0], [8.867, 6.335, 12.281], [1.012, 6.173, 17.212], [9.132, 0.721, 12.549], [4.509, 1.814, 18.312], [8.11, 6.935, 14.778], [3.946, 6.992, 17.299], [2.918, 2.159, 13.884], [4.185, 3.021, 14.631], [2.436, 7.983, 19.86], [4.36, 7.501, 13.37], [7.997, 7.279, 18.364], [7.992, 5.807, 21.088], [9.665, 2.45, 14.009], [2.128, 8.831, 15.921], [6.905, 1.394, 13.016]]}, "run_times": ["melt and quench of 2 cells with the learned potential PET-MAD, 64 runs (168 atoms): 2,134 to 11,784 s each on 4 vCPUs (AMD EPYC, Intel Xeon).", "r²SCAN relaxation, 128 runs (168 atoms): 155 to 1,141 s each on 16 vCPUs (AMD EPYC, Intel Xeon).", "HSE06 single point, 4 runs (168 atoms): 984 to 2,833 s each on 16 vCPUs (AMD EPYC, Intel Xeon)."]}